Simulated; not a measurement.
{"kind": "the pinning of a ferroelectric domain wall by a point defect", "material": "AlN", "phase": "wurtzite (P6₃mc), whose non-polar parent has flat hexagonal layers. That phase is assumed, and needn't be the stable one, nor switch in practice", "condition": "on its own relaxed lattice", "wall": "180° wall on (21-30), an IDB* with a kink every 2½ cells, whose step moves those kinks", "defect": "Sc in place of Al paired with a vacancy of N, with a charge of +1", "site": "at (0.333, 0.667, 0) and (−0.333, 0.333, 0) of the non-polar parent's cell", "method": "Plane-wave PAW DFT at 0 K, with no applied field and no zero-point energy, in our DFT code, whose builds are named with the runs below. The main method is r²SCAN+rVV10, on whose forces the structures were relaxed. The periodic cell has 216 sites and two walls, and is 27 Å long. Its vectors are held at the clean cell's, midway through a step. The defect repeats every 8.2 Å along the wall, one to 82 Å², and every energy is for that area. A uniform background balances its charge, with no correction. Its images make a charged sheet, whose field can attract a wall that is more polarisable than a domain. One wall was put at 8 places, 1.0 Å apart. At each, the defect began on its own site, wherever the switching had carried that, and its diffusion wasn't searched. Deep in a domain the defect lies 8.6 Å or more from either wall. Each time DFT relaxed it, the learned potential PET-MAD then relaxed 11 shaken copies, and DFT tried the lowest other forms that it found, and those from the wall's other places, if any. A wall's stated distance leaves out any slide or lean of under a fifth of a step. At its lowest place, the host's moves and any empty site count from a clean cell whose wall lies only about there, which can shift them by 0.1 Å or more. A climbing elastic band joins each place to the next. It began on the clean wall's path, and on another too where PET-MAD found a lower one from other orders of the moving rows. The values in r²SCAN, PBEsol, LDA and HSE06 are single points on the main method's structures, stretched to each one's own lattice, which tend to agree better than separate relaxations would. VASP 6.6.1 repeated the main method's points, with its own PAW potentials at 600 eV, and a roughly converged run put another spin state of one structure 2.7 eV higher. Our DFT code's energies are on a shifted 2×2×1 k-mesh, at a cutoff of 540 eV (510 in HSE06). Its search for lower electronic states was on for each of those points. They began as closed shells, and all of the main method's were also tested with spin.", "numerical_checks": "For 55 cases in AlN, GaN and ZnO, a cell of 1.5 or 2 times the area, with longer columns, changed 54 bindings by 0.012 eV on average (7% of their mean size, and 0.15 eV at most, though some under 0.04 eV rose by half or more), and one by 0.22 eV, or 46% (GaN's N vacancy with a charge of +3, which took another form in the wider cell). But the barrier through the defect, less the clean wall's, fell in 46 of the 47 that have one, on average by about 100% of its mean size, and in nine enough to change its sign. For three defects in PbTiO₃, at 2.25 times the area, those two changes were 27% and 87%. For six at HfO₂'s Pbca wall, at twice the area, they were 7% and 104%, and for a charged vacancy the second changed sign. At another of HfO₂'s (010) walls three bindings fell by 8 to 38%, most for a charged vacancy that had held the wall partway through a step. So barriers, and such bindings, hold only for the cell that is named. Other walls of fluorites, and the niobates, hadn't been compared so. In 16 cases VASP's bindings on the same structures differed by 4% on average. Three times as many shaken copies changed none of 15 defects in AlN, HfO₂ and PbTiO₃ by over 1 meV, but shakes can miss a lower form altogether. Only fluorites can have had such starts, and the method says if they did. ", "series": ["The 180° wall on (21-30), an IDB* with a kink every 2½ cells, whose step moves those kinks, in AlN, on its own relaxed lattice, with a defect at (0.333, 0.667, 0) and (−0.333, 0.333, 0) of the non-polar parent's cell, in a supercell of 216 sites, changing the defect", "The 180° wall on (21-30), an IDB* with a kink every 2½ cells, whose step moves those kinks, in AlN, with Sc in place of Al paired with a vacancy of N, with a charge of +1, at (0.333, 0.667, 0) and (−0.333, 0.333, 0) of the non-polar parent's cell, changing the cell's width"], "lab_check": "No measured barrier or binding energy was found, nor any directly measured wall energy, so those are unchecked. The main method met five of six marks on walls' structure and gap, which were set beforehand. At GaN's (10-10) wall one domain's Ga layers lie 7.5 pm along c from the other's N layers, against a measured 8 ± 1 (7% less), and the wall expands by 4.7 pm, against 0 ± 4, which is the miss (1.7% of the planes' spacing; Labat et al., doi:10.1021/acsnano.5b03857). That plane is lower than (11-20), as is seen. The gap there is unchanged within 0.4%, where luminescence suggests a fall of 0.55% (arXiv:1607.04036). That met its mark only barely, so small changes of a gap shouldn't be trusted. In GaN with 31% Sc, the steps between facing columns are 2% larger for the metals, and 15% smaller for N, than those imaged in a film that its authors modelled at that share (arXiv:2312.08645).", "frame": "The wall lies in the xy plane, with the domain A above it and B below, and a step moves it upwards, so that B grows. From the non-polar parent, A's cations are shifted against its anions towards +x, and B's towards −x, and at a 90° wall both towards +z as well. A row is a line of atoms along x.", "meanings": "The binding energy is how far the lowest of the wall's places lies below the defect deep in the domain that it prefers. It's about zero or negative for a defect that repels the wall. The highest climb is the largest rise from any place to a later one as the wall passes, where steps beyond those calculated are taken to have the clean barrier.", "binding_energy_eV": {"r²SCAN+rVV10": 0.326, "r²SCAN": 0.312, "PBEsol": 0.318, "LDA": 0.331, "HSE06": 0.318, "r²SCAN+rVV10 in VASP": 0.328}, "energy_deep_in_B_less_that_deep_in_A_eV": {"r²SCAN+rVV10": 0.0, "r²SCAN": 0.0, "PBEsol": -0.001, "LDA": 0.0, "HSE06": 0.0, "r²SCAN+rVV10 in VASP": -0.001}, "clean_wall's_barrier_eV": {"r²SCAN+rVV10": 1.025, "r²SCAN": 1.027, "PBEsol": 0.94, "LDA": 0.976, "HSE06": 1.011, "r²SCAN+rVV10 in VASP": 1.038}, "highest_climb_to_pass_the_defect_upwards_and_downwards_eV": {"r²SCAN+rVV10": [1.416, 1.395], "r²SCAN": [1.404, 1.39], "PBEsol": [1.304, 1.29], "LDA": [1.357, 1.337], "HSE06": [1.386, 1.386], "r²SCAN+rVV10 in VASP": [1.428, 1.409]}, "agreement": "The methods agree on the sign of the defect's binding energy to the wall, and span 6% of the largest value. The methods agree on the sign of the highest climb to pass the defect, in the harder direction, less the clean wall's barrier, and span 7% of the largest value.", "as_the_wall_passes": {"states": ["defect deep in A", "wall 3.6 Å below the pair's middle", "top of band 1", "wall 2.5 Å below the pair's middle", "top of band 2", "wall 1.5 Å below the pair's middle", "top of band 3", "wall 0.5 Å below the pair's middle", "top of band 4", "wall 0.5 Å above the pair's middle", "top of band 5", "wall 1.5 Å above the pair's middle", "top of band 6", "wall 2.5 Å above the pair's middle", "top of band 7", "wall 3.6 Å above the pair's middle", "defect deep in B"], "energies_eV": {"r²SCAN+rVV10": [0.0, 0.026, 1.069, 0.008, 0.858, -0.248, 0.283, -0.326, 0.717, -0.301, 0.472, -0.135, 0.963, 0.049, 1.09, 0.037, 0.0], "r²SCAN": [0.0, 0.029, 1.078, 0.013, 0.869, -0.238, 0.309, -0.312, 0.732, -0.288, 0.494, -0.124, 0.972, 0.049, 1.092, 0.037, 0.0], "PBEsol": [0.0, 0.02, 0.971, 0.001, 0.778, -0.23, 0.234, -0.319, 0.64, -0.299, 0.402, -0.15, 0.852, 0.028, 0.985, 0.025, -0.001], "LDA": [0.0, 0.019, 1.005, -0.002, 0.808, -0.239, 0.237, -0.332, 0.664, -0.31, 0.413, -0.159, 0.881, 0.032, 1.025, 0.027, 0.0], "HSE06": [0.0, 0.032, 1.068, 0.021, 0.866, -0.236, 0.274, -0.318, 0.704, -0.301, 0.47, -0.134, 0.949, 0.039, 1.068, 0.031, 0.0], "r²SCAN+rVV10 in VASP": [0.0, 0.026, 1.08, 0.009, 0.867, -0.25, 0.287, -0.329, 0.728, -0.3, 0.485, -0.132, 0.973, 0.048, 1.099, 0.036, -0.001]}}, "in_r²SCAN+rVV10": {"clean_wall_energy_mJ_per_m2": 292, "single_domain": {"lattice_Å": {"a": 3.104, "c": 4.973}, "change_of_polarisation_as_the_wall_passes_by_Berry_phases_µC_per_cm2": 269.7}, "deep_in_A": {"Sc in place of Al": {"distances_to_the_nearest_counter_ions_Å": [2.01, 2.02, 2.07, 2.87, 3.53], "Bader_charge": 1.8}, "a vacancy of N": {"distances_of_the_nearest_counter_ions_from_the_empty_site_Å": [1.8, 1.92, 1.95, 2.0, 3.12]}, "from_the_first_part_to_the_second_Å": [-0.49, -0.57, -1.63], "furthest_move_of_a_host_atom": "N, by 0.14 Å"}, "deep_in_B": {"Sc in place of Al": {"distances_to_the_nearest_counter_ions_Å": [2.01, 2.02, 2.07, 2.87, 3.53], "Bader_charge": 1.8}, "a vacancy of N": {"distances_of_the_nearest_counter_ions_from_the_empty_site_Å": [1.8, 1.92, 1.95, 2.0, 3.12]}, "from_the_first_part_to_the_second_Å": [0.49, -0.57, -1.63], "furthest_move_of_a_host_atom": "N, by 0.14 Å"}, "at_the_lowest_of_the_wall's_places": {"Sc in place of Al": {"distances_to_the_nearest_counter_ions_Å": [2.0, 2.01, 2.12, 2.69, 3.5], "Bader_charge": 1.8}, "a vacancy of N": {"distances_of_the_nearest_counter_ions_from_the_empty_site_Å": [1.79, 1.84, 1.92, 2.07, 3.06]}, "from_the_first_part_to_the_second_Å": [0.16, -0.57, -1.68], "furthest_move_of_a_host_atom": "N, by 0.16 Å"}}, "from_the_last_filled_level_to_the_first_empty_one_on_the_k-mesh_deep_in_A_deep_in_B_and_at_the_lowest_place_eV": {"about": "The charged sheet bends the bands across this cell, which can narrow these by 1 eV or more, and in a squat cell its images can widen them. So they're neither the crystal's gap nor a lone defect's level.", "r²SCAN+rVV10": [3.17, 3.18, 3.14], "HSE06": [3.83, 3.83, 3.82], "with_the_walls_and_no_defect": {"r²SCAN+rVV10": 5.59, "HSE06": 6.35}}, "structure_in_r²SCAN+rVV10": {"about": "The atoms within 3.9 Å of the first-named part of the defect at the lowest of the wall's places, in Å from it.", "atoms": ["Sc 0.000 0.000 0.000", "N -0.379 -1.229 1.535", "N -0.376 1.931 0.429", "N 2.121 0.010 0.026", "N -2.690 0.030 0.071", "Al 2.224 -0.588 -1.711", "Al -2.252 1.848 0.422", "Al -2.257 -1.181 1.483", "Al -0.391 -2.282 -2.088", "Al 0.266 -2.931 1.125", "Al -0.423 0.599 -3.085", "Al 0.265 3.022 -0.928", "Al 0.261 2.385 2.138", "Al 0.256 -0.572 3.171", "Al 2.737 1.768 0.390", "Al 2.729 -1.151 1.412", "Al -2.908 -0.578 -1.714", "N -0.296 -3.438 -0.606", "N 0.157 2.328 -2.688", "N -0.339 1.191 3.458", "N 2.154 -2.912 1.084", "N 2.172 2.960 -0.939", "N 2.158 2.359 2.086", "N 2.153 -0.569 3.106", "N -2.308 -2.292 -2.044", "N -2.302 0.603 -3.026"]}, "run_times": ["r²SCAN+rVV10 relaxation of the unit cell in our DFT code, with starts or steps proposed by the learned potential PET-MAD, and its Berry phases (4 atoms): 26 s on 8 vCPUs (AMD EPYC).", "r²SCAN+rVV10 relaxations and elastic bands of a clean wall in our DFT code, with starts or steps proposed by the learned potential PET-MAD (108 atoms): 710 s on 8 vCPUs (AMD EPYC).", "r²SCAN+rVV10 single points in our DFT code, with a search for lower electronic states, 2 runs (108 to 216 atoms): 142 to 404 s each on 8 vCPUs (AMD EPYC).", "r²SCAN+rVV10 relaxations and elastic bands of the clean wall in the defect's cell, in our DFT code, with starts or steps proposed by the learned potential PET-MAD (216 atoms): 2,170 s on 16 vCPUs (AMD EPYC).", "r²SCAN+rVV10 relaxations of the defect with the wall at one place, in our DFT code, with starts or steps proposed by the learned potential PET-MAD, 10 runs (215 atoms): 128 to 267 s each on 8 vCPUs (AMD EPYC).", "r²SCAN+rVV10 relaxations in our DFT code, where the defect's forms at the wall's places differed, from each other's: 6 s on 8 vCPUs (AMD EPYC).", "r²SCAN+rVV10 elastic bands of one step of the wall, in our DFT code, with starts or steps proposed by the learned potential PET-MAD, 7 runs (215 atoms): 640 to 1,690 s each on 8 vCPUs (AMD EPYC).", "r²SCAN relaxation of the unit cell in our DFT code, with starts or steps proposed by the learned potential PET-MAD, and its Berry phases (4 atoms): 22 s on 8 vCPUs (AMD EPYC).", "r²SCAN single points in our DFT code, with a search for lower electronic states, 2 runs (215 to 216 atoms): 356 to 1,364 s each on 8 vCPUs (AMD EPYC).", "PBEsol relaxation of the unit cell in our DFT code, with starts or steps proposed by the learned potential PET-MAD, and its Berry phases (4 atoms): 20 s on 8 vCPUs (AMD EPYC).", "PBEsol single points in our DFT code, with a search for lower electronic states, 2 runs (215 to 216 atoms): 223 to 447 s each on 8 vCPUs (AMD EPYC).", "LDA relaxation of the unit cell in our DFT code, with starts or steps proposed by the learned potential PET-MAD, and its Berry phases (4 atoms): 17 s on 8 vCPUs (AMD EPYC).", "LDA single points in our DFT code, with a search for lower electronic states, 2 runs (215 to 216 atoms): 212 to 430 s each on 8 vCPUs (AMD EPYC).", "HSE06 relaxation of the unit cell in our DFT code, with starts or steps proposed by the learned potential PET-MAD (4 atoms): 19 s on 8 vCPUs (AMD EPYC).", "HSE06 single points in our DFT code, with a search for lower electronic states, 2 runs (215 to 216 atoms): 95 to 223 s each on one H200.", "r²SCAN+rVV10 single points in our DFT code, with a search for lower electronic states (215 atoms): 2,576 s on 16 vCPUs (AMD EPYC)."]}